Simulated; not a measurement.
{"formula": "Pa3Pd2Si4", "space_group": "C2/m", "property": "orbital make-up of the electronic states", "method": {"name": "r²SCAN, with Löwdin's projections of the states", "program": "our DFT code", "known_error": "In our tests on 61 crystals, our DFT code and VASP agreed within 0.05 eV on a centre and 1 point on a share nine times in ten, but another choice of orbitals often changes a share by 10 to 60% of itself, and typically moves a centre by 0.1 eV, or by 0.3 for an early metal's d and 0.7 for a metal's p."}, "notes": ["Our DFT code projects the states on free atoms' orbitals, made orthogonal by Löwdin's method, and our own script averages over energy, so counts and shares are approximate.", "A shell's centre is the mean energy of the middle 80% of its filled states, over all its element's atoms, and its marks are the means around their 10% and 90% points. Its count includes its share of the bonds, so a formally empty shell has one too.", "Energies are from the Fermi level, and states are counted down to −12 eV, or −17 for Pa 6d and Si 3p. A shell may have gaps between its marks, so its centre is a mean and needn't be a level. Weight in a distant band can pull a mark far out, and the centre too.", "In reality the 5f states of Pa are much changed by spin–orbit coupling and by correlation, which are left out, so their figures are only a rough guide.", "Densities of states are of both spins, and are converged to about 5%, except beside narrow peaks and in dips. Those at the Fermi level are averaged over about 0.1 eV, so beside a steep edge they take in its tail.", "The rest of the states lies in shells that aren't named, such as most elements' outer s, or in no orbital, as between the atoms. Most metals' empty p shells aren't projected on, so their neighbours' counts and shares take in part of that weight.", "The d shell of Pa is wide enough to take in part of the neighbours' states, so its weight in the filled states and at the Fermi level can be too high.", "The remaining notes are on the crystal's structure and ground state.", "Few compounds of Pa have been made, so a missing competing phase is likelier than usual.", "DFT can miss strong correlation in the 5f bands of protactinium, so the real states at the Fermi level may be quite different."], "values": {"filled_shells": {"Pa 6d": {"electrons_per_atom": 3.2, "centre_eV": -2.89, "lower_mark_eV": -7.9, "upper_mark_eV": -0.5}, "Pa 5f": {"electrons_per_atom": 1.5, "centre_eV": -1.24, "lower_mark_eV": -4.3, "upper_mark_eV": -0.1}, "Pd 4d": {"electrons_per_atom": 9.1, "centre_eV": -4.4, "lower_mark_eV": -5.8, "upper_mark_eV": -2.5}, "Si 3p": {"electrons_per_atom": 2.7, "centre_eV": -3.42, "lower_mark_eV": -6.8, "upper_mark_eV": -1.1}}, "states_at_the_fermi_level_per_eV_per_atom": 0.86, "mean_states_per_eV_per_atom_in_ranges_from_the_fermi_level": {"−1.5 to 0 eV": 0.68, "−0.3 to 0 eV": 0.76, "0 to 0.3 eV": 1.24, "0 to 1.5 eV": 2.87}, "shares_at_the_fermi_level_percent": {"Pa 5f": 70, "Pa 6d": 18, "Si 3p": 5, "Pd 4d": 3, "the rest": 5}, "states_at_the_fermi_level_per_eV_per_atom_of_its_element": {"Pa 6d": 0.46, "Pa 5f": 1.79, "Pd 4d": 0.1, "Si 3p": 0.097}}, "structure": {"cell": {"a": 10.563, "b": 4.138, "c": 8.118, "beta": 103.05}, "sites": [["Pa", "2a", 0, 0, 0], ["Pa", "4i", 0.3362, 0, 0.3238], ["Pd", "4i", 0.3823, 0, 0.7148], ["Si", "4i", 0.0601, 0, 0.396], ["Si", "4i", 0.278, 0, 0.9478]], "relaxed_in": "r²SCAN", "starting_structure": "a calculated one from the Alexandria database"}, "ground_state": {"method": "r²SCAN", "program": "our DFT code", "energy_above_hull_meV_per_atom": 0, "magnetic_order": "none"}, "notes_on_the_results": {"notes": ["Within 1.5 eV of the Fermi level the density of states, per eV and atom and averaged over about 0.1 eV, is highest (6.15) at +0.80 eV. It stays above half of that from +0.48 to +1.08 eV. Within 1.5 eV of the Fermi level it is lowest (0.50) at −1.25 eV."]}, "run_times": {"this_property": ["Our DFT code, r²SCAN single point with density of states (9 atoms, 405 k-points, 2,601-point k-mesh for the density of states): 52 s on 16 vCPUs (Intel Xeon)."]}}